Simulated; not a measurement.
{"formula": "CoTiF6", "space_group": "R-3", "property": "magnetic ordering temperature, exchange couplings and magnons", "method": {"name": "r²SCAN+U (U = 2.3 eV on Co and 1.4 eV on Ti) fit to collinear orders' energies, with a classical Monte Carlo", "program": "The DFT code and UppASD 6.0.2", "known_error": "On oxides and fluorides with a U it was mostly too low, and came within a quarter of the measured ordering temperature for 7 of 9 in our first test but only 1 of 11 in a second, where it gave 0.1 to 2 times the measured one, and it was far too high for a ferromagnetic iodide."}, "notes": ["The couplings are from the energies of collinear orders, with the relaxed crystal held. 18 runs were made, in cells of up to 32 atoms. The k-meshes have 24 to 60 points.", "The magnons are from linear spin-wave theory without anisotropy.", "The Curie–Weiss temperature is much rougher than an ordering temperature, and can have the wrong sign where couplings compete.", "A coupling's neighbours are the number of such pairs that an atom of its first site has, on average.", "With the same couplings, quantum spins S would have mean-field and Curie–Weiss temperatures (S + 1)/S times as large as these classical ones.", "With a U the couplings and magnons may still be too strong. Classical spins order too low, which can hide that in the temperature.", "The remaining notes are on the crystal's structure and ground state.", "In our tests on five chlorides and bromides, the gap in r²SCAN with a U was up to 1.5 eV too narrow. We have tested no fluoride, whose gap may be several eV too narrow.", "r²SCAN+U can choose the wrong magnetic order, or give one to a crystal that really has none."], "values": {"neel_temperature_K": 3.7, "mean_field_temperature_K": 4.8, "curie_weiss_temperature_K": -5.9, "model_keeps_the_order": true, "magnon_bandwidth_meV": 0.93, "fastest_magnon_speed_km_per_s": 0.6, "mean_spins_with_what_they_induce_μB": {"Co": 3.0}, "chief_couplings": [{"pair": "Co–Co", "distance_Å": 5.19, "neighbours": 6, "spins": "67% opposed", "J_meV": -0.04}, {"pair": "Co–Co", "distance_Å": 5.39, "neighbours": 6, "spins": "33% opposed", "J_meV": -0.02}, {"pair": "Co–Co", "distance_Å": 7.49, "neighbours": 6, "spins": "opposed", "J_meV": -0.2}]}, "structure": {"cell": {"a": 5.193, "c": 13.442}, "sites": [["Co", "3a", 0, 0, 0], ["Ti", "3b", 0, 0, 0.5], ["F", "18f", -0.0517, 0.2656, 0.4195]], "relaxed_in": "r²SCAN+U (U = 2.3 eV on Co and 1.4 eV on Ti)", "starting_structure": "a calculated one from the Open Quantum Materials Database"}, "ground_state": {"method": "r²SCAN+U", "program": "dft", "energy_above_hull_meV_per_atom": 0, "magnetic_order": "antiferromagnetic"}, "notes_on_the_results": {"notes": ["They are fitted to E = −Σ J e·e over pairs of unit vectors, so a positive J favours parallel spins. There are 6 couplings, out to 9.1 Å, which take in those of longer bonds. Of the couplings, 3 are too small to tell from none, and taken as none. The fit misses the energies by 0.00 meV per spin, where those energies span 1.4 meV per spin.", "All of one atom's couplings add up to: Co +1.25 meV. In such a sum each counts as positive where it favours this order. In the model, parallel spins lie 1.4 meV per spin above this order, with the structure held.", "In the model this order is stable against every small turn, so no spiral, canting or other order lies lower."]}, "run_times": {"this_property": ["r²SCAN+U single point, 16 runs (spin-polarised): from 7 s (16 atoms, 48 k-points) to 51 s (32 atoms, 24 k-points) on 16 vCPUs (Intel Xeon), summing to 6.2 min.", "r²SCAN+U single point, 2 runs (16 atoms, 49 k-points, spin-polarised): 15 s each on 4 vCPUs (Intel Xeon).", "UppASD, classical Heisenberg Monte Carlo temperature scan with the model's ground state and spin waves (2 spins and 18 couplings per cell, supercells of some thousands of spins): 16 s on 16 vCPUs (Intel Xeon).", "Together these used 1.8 vCPU-hours."]}}